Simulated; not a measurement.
{"formula": "NbRu3P2", "space_group": "Pmc2_1", "property": "relaxed structure and formation energy", "method": {"name": "r²SCAN", "program": "dft", "known_error": "On compounds other than oxides and halides in our tests, it missed measured formation enthalpies by 0.06 eV per atom and volumes by 1.6% on average. Its competing phases and elements may have used any of our builds. Put on one zero, their energies agreed within 0.13 meV per atom in nine of ten, but about one magnetic run in fifty ended in another state."}, "notes": ["A learned potential took the relaxation's first steps, and DFT finished it. No distortion of lower symmetry was looked for, except any that an order of spins or orbitals brings, so the crystal may be unstable against one.", "The hull is built from a list of measured and predicted phases of these elements, in the same method. Most of those were relaxed by a learned potential and then loosely by DFT, which in a few left the potential's cell as it was.", "In our tests the cohesive energies of 22 transition metals missed by 0.4 eV per atom on average, and a compound carries its elements' errors in proportion.", "The states at the Fermi level are averaged over about 0.1 eV.", "A label such as Ru1 counts that element's sites, in the structure's order.", "The formation energy is relative to bcc Nb, hcp Ru and black P (measured enthalpies usually start from red P or else from white P, which lies higher).", "Our list of phases has no other structure of this formula, so none was compared."], "values": {"formation_energy_eV_per_atom": -0.692, "energy_above_hull_meV_per_atom": 5, "cohesive_energy_eV_per_atom": 6.04, "band_gap_eV": 0.0, "states_at_fermi_level_per_eV_per_atom": 0.6, "unenhanced_sommerfeld_coefficient_mJ_per_K2_per_mol_of_atoms": 1.41, "density_g_per_cm3": 9.3, "volume_Å3_per_atom": 13.63, "magnetic_order": "none", "dimensions_of_bonding": 3, "is_polar": true, "nearest_neighbours_Å": {"Ru–P": 2.24, "Nb–P": 2.52}, "neighbours": {"Nb": "5 P (1 at 2.52, 2 at 2.67 and 2 at 2.78 Å), 8 Ru at 2.86 to 2.92 Å and 2 Nb at 3.36 Å [1 more P at 3.56 Å]", "Ru1": "4 P (1 at 2.24, 1 at 2.33 and 2 at 2.34 Å), 6 Ru (2 at 2.79, 2 at 2.82 and 2 at 2.90 Å) and 2 Nb at 2.86 and 2.91 Å [RuP₄ tetrahedron, angles 102 to 114°]", "Ru2": "4 P (1 at 2.35, 2 at 2.36 and 1 at 2.38 Å), 4 Ru (2 at 2.79, 1 at 2.88 and 1 at 2.89 Å) and 4 Nb (2 at 2.88 and 2 at 2.89 Å) [RuP₄ tetrahedron, angles 101 to 117°]", "Ru3": "5 P (1 at 2.35, 2 at 2.68 and 2 at 2.74 Å), 6 Ru at 2.82 to 2.90 Å and 2 Nb at 2.92 Å", "P1": "8 Ru (4 at 2.24 to 2.36 and 4 at 2.68 to 2.74 Å) and 1 Nb at 2.52 Å", "P2": "5 Ru (2 at 2.34, 2 at 2.35 and 1 at 2.38 Å) and 4 Nb (2 at 2.67 and 2 at 2.78 Å)"}, "lowest_mixture_of_other_formulas": [{"formula": "NbRuP", "space_group": "Pnma", "share_of_atoms": 0.5, "formation_energy_eV_per_atom": -0.928, "structure_is_from": "the Materials Project"}, {"formula": "Ru3P2", "space_group": "P-3m1", "share_of_atoms": 0.417, "formation_energy_eV_per_atom": -0.557, "structure_is_from": "Alexandria"}, {"formula": "Ru", "share_of_atoms": 0.083}], "energy_above_that_mixture_meV_per_atom": 5}, "structure": {"cell": {"a": 3.808, "b": 6.867, "c": 6.254}, "sites": [["Nb", "2a", 0, 0.0902, 0], ["Ru", "2a", 0, 0.3198, 0.381], ["Ru", "2b", 0.5, 0.1855, 0.671], ["Ru", "2b", 0.5, 0.4074, 0.0629], ["P", "2a", 0, 0.3766, 0.7487], ["P", "2b", 0.5, 0.1377, 0.2944]], "relaxed_in": "r²SCAN", "before_relaxation": {"source": "a guess, made by putting other elements into another crystal's structure, and relaxing or resizing it with learned potentials", "space_group": "Pmc2_1", "cell": {"a": 3.836, "b": 6.853, "c": 6.223}, "sites": [["Nb", "2a", 0, 0.0872, 0], ["Ru", "2a", 0, 0.3229, 0.3775], ["Ru", "2b", 0.5, 0.1923, 0.6707], ["Ru", "2b", 0.5, 0.3994, 0.0573], ["P", "2a", 0, 0.3707, 0.7536], ["P", "2b", 0.5, 0.1358, 0.2954]]}}, "notes_on_the_results": {"notes": ["Through its 5 P, Nb shares edges with 4 Nb and 8 Ru, and corners with 4 Nb (Nb–P–Nb 138°) and 12 Ru. Through its 4 P, Ru1 shares edges with 2 Nb and 6 Ru, and corners with 6 Nb and 10 Ru (Ru–P–Ru 109 to 136°). Through its 4 P, Ru2 shares edges with 4 Nb and 4 Ru, and corners with 2 Nb and 14 Ru (Ru–P–Ru 107 to 142°). Through its 5 P, Ru3 shares edges with 2 Nb and 10 Ru, and corners with 4 Nb and 12 Ru (Ru–P–Ru 120 to 142°).", "The relaxed crystal is itself among the listed phases, one built by analogy with a form of MoRu₃P₂.", "No lower state came from starting with parallel or opposed spins. The first, coarse run had moments, which died in the relaxation."]}, "run_times": {"relaxation_and_ground_state": ["The learned potential PET-MAD, first guess at the structure, which DFT may not use (12 atoms): 9 s on 4 vCPUs (AMD EPYC).", "r²SCAN single point, 8 runs (12 atoms): from 8 s (224 k-points, light settings) to 39 s (224 k-points, spin-polarised, light settings) on 4 vCPUs (AMD EPYC), summing to 3.1 min.", "r²SCAN single point, 5 runs (spin-polarised, light settings): from 12 s (12 atoms, 224 k-points) to 52 s (24 atoms, 120 k-points) on 16 vCPUs (AMD EPYC), summing to 2.4 min.", "r²SCAN relaxation, 2 runs (12 atoms, 224 k-points, spin-polarised, 14 steps): 77 to 86 s each on 16 vCPUs (AMD EPYC).", "r²SCAN single point with band energies (12 atoms, 280 k-points, bands at 244 k-points): 19 s on 16 vCPUs (AMD EPYC).", "Together these used 99 vCPU-minutes."]}}